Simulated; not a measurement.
{"formula": "Ti4InC2Sb", "space_group": "P-6m2", "property": "electric field gradients and quadrupole couplings", "method": {"name": "r²SCAN", "program": "dft", "known_error": "In our tests on 74 crystals, 83 quadrupole couplings of various elements lay typically 10% from the measured ones, and within 25% four times in five, though small ones can be far off."}, "notes": ["The gradients are for atoms at rest. Vzz is the tensor's principal value of largest size. A coupling is the size of eQVzz/h, for the isotope's tabulated quadrupole moment Q (Stone, IAEA, INDC(NDS)-0833, 2021). A site's number counts its element's sites in the structure's order.", "Spin–orbit coupling is left out, which can move the gradients at and beside In and Sb. In our tests it moved some heavy elements' by next to nothing, and Bi's in Bi₂Se₃ by over half."], "caution": "Some of these results are doubtful; see the notes after them.", "structure": {"cell": {"a": 3.179, "c": 13.693}, "sites": [["Ti", "2g", 0, 0, 0.3364], ["Ti", "2h", "1/3", "2/3", 0.1759], ["In", "1a", 0, 0, 0], ["C", "2i", "2/3", "1/3", 0.2554], ["Sb", "1d", "1/3", "2/3", 0.5]], "relaxed_in": "r²SCAN", "starting_structure": "a calculated one from the Open Quantum Materials Database"}, "values": {"sites": {"Ti1": {"Vzz_1e21_V_per_m2": 2.24, "asymmetry": 0.0, "isotope": "49Ti", "quadrupole_coupling_size_MHz": 13.4, "highest_NQR_line_MHz": 2.87}, "Ti2": {"Vzz_1e21_V_per_m2": 2.66, "asymmetry": 0.0, "isotope": "49Ti", "quadrupole_coupling_size_MHz": 15.9, "highest_NQR_line_MHz": 3.41}, "In": {"Vzz_1e21_V_per_m2": -24.4, "asymmetry": 0.0, "isotope": "115In", "quadrupole_coupling_size_MHz": 456, "highest_NQR_line_MHz": 75.9}, "C": {"Vzz_1e21_V_per_m2": 0.16, "asymmetry": 0.0}, "Sb": {"Vzz_1e21_V_per_m2": -26.4, "asymmetry": 0.0, "Vzz_axis": "along c", "isotope": "121Sb", "quadrupole_coupling_size_MHz": 346, "highest_NQR_line_MHz": 104}}}, "ground_state": {"method": "r²SCAN", "program": "dft", "energy_above_hull_meV_per_atom": 33, "magnetic_order": "none"}, "notes_on_the_results": {"notes": ["By Löwdin's projections, Sb's p orbital along the axis of Vzz holds 1.40 electrons, and the two across it 1.10 each on average. These counts move charge from anions to cations, so they compare only between sites with like neighbours, and to about 0.03 electron. In our tests such counts followed large changes of a gradient, but not always those of about 10%.", "At Ti1, Ti2, In and C, a coarser mesh of k-points may change the gradient by up to a quarter, or by 0.04 × 10²¹ V/m² where it is small."]}, "run_times": {"this_property": ["r²SCAN single point with electric field gradients (8 atoms, 4,056 k-points): 17 s on 16 vCPUs (AMD EPYC).", "r²SCAN single point with electric field gradients (8 atoms, 2,000 k-points): 26 s on 4 vCPUs (AMD EPYC).", "r²SCAN single point (8 atoms, 1,024 k-points): 23 s on 4 vCPUs (AMD EPYC).", "Together these used 7.8 vCPU-minutes."]}}